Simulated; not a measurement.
{"formula": "Sr4HfO6", "space_group": "R-3c", "property": "surface energy and band edges", "of": {"face": "(0 2 -2 1)", "terminations": ["O, with Sr2O (out of Sr2O2) at 0.65 Å and O at 1.05 Å beneath it as cut", "O (out of Sr2O2), with O at 0.45 Å and Sr at 0.93 Å beneath it as cut"]}, "method": {"name": "r²SCAN on a slab, with HSE06 for the band edges that are marked so", "program": "dft", "known_error": "In our tests on ten faces, ionisation energies were on average 0.4 eV off in HSE06 and 0.8 in r²SCAN, and up to 1.1 and 1.7 too low (MgO), and seven faces' affinities 0.3 and 0.4 eV off on average, and up to 0.9 and 1.2; the surface energy is untested."}, "notes": ["The band edges are the crystal's own, and leave out the face's states in the gap, which either side may hold.", "The cut isn't flat, but goes round some atoms.", "The cut breaks 25.9 Sr–O (2.48 to 2.90 Å) and 1.2 Hf–O (2.10 Å) bonds per nm², for the two new faces together.", "The slab's two sides differ, so its energy and stress are their means, and any pair of numbers is in the order of the terminations.", "The slab is bare and stoichiometric. A learned potential (PET-OMat) chose its cut and starting positions, from which r²SCAN relaxed it, with its middle held. A reconstruction may have been missed.", "The values leave out spin–orbit coupling.", "The remaining notes are on the crystal's structure and ground state.", "The gap in r²SCAN is typically 20 to 30% too narrow, by our tests."], "caution": "Some of these results are doubtful; see the notes after them.", "structure": {"cell": {"a": 9.924, "c": 12.12}, "sites": [["Sr", "6a", 0, 0, 0.25], ["Sr", "18e", 0.3572, 0, 0.25], ["Hf", "6b", 0, 0, 0], ["O", "36f", 0.0271, 0.1838, 0.3984]], "relaxed_in": "r²SCAN", "starting_structure": "a calculated one from the Alexandria database", "slab": {"atoms": 110, "thickness_A": 20.3, "surface_cell": {"a": 9.91, "b": 9.91, "gamma": 119.9}}}, "values": {"mean_surface_energy_J_per_m2": 1.1, "ionisation_energy_eV": [4.63, 4.41], "electron_affinity_eV": [0.3, 0.08], "ionisation_energy_hse06_eV": [5.32, 5.09], "electron_affinity_hse06_eV": [-0.04, -0.27], "filled_surface_states_above_valence_top_eV": 0.57, "empty_surface_states_below_conduction_bottom_eV": 1.23, "mean_tensile_surface_stress_averaged_over_directions_N_per_m": 0.8, "outer_atoms_move_out_from_slab_middle_A": [{"O": -0.14}, {"O": -0.2}]}, "ground_state": {"method": "r²SCAN", "program": "dft", "energy_above_hull_meV_per_atom": 66, "magnetic_order": "none"}, "notes_on_the_results": {"notes": ["Relaxing moves Sr atoms by up to 1.7 Å, so the values are of a face that has rearranged, and may no longer end as it was cut.", "The lowest of the face's empty states lies only 1.31 eV under the lower of the two vacuum levels. If it's on that side, it may reach well outside the face.", "The surface stress isn't converged with thickness: a thinner slab gives 0.3 N/m."]}, "run_times": {"this_property": ["The learned potential PET-OMat, first guess at the structure, which DFT may not use (22 atoms): 11 s on 4 vCPUs (AMD EPYC).", "The learned potential PET-OMat, screening and relaxations of candidate slabs, 3 runs (at most 128 atoms): from 67 s (1 face) to 4.1 min (12 faces) on 16 vCPUs, summing to 8.2 min.", "r²SCAN relaxation in a fixed cell (66 atoms, 6 k-points, cell with vacuum, 6 steps): 2.4 min on 4 vCPUs (AMD EPYC).", "r²SCAN single point (66 atoms, 9 k-points, cell with vacuum): 24 s on 16 vCPUs (AMD EPYC).", "r²SCAN single point, 2 runs (22 atoms): 10 s (36 k-points) and 40 s (45 k-points) on 4 vCPUs (Intel Xeon).", "r²SCAN relaxation in a fixed cell, 5 runs (cell with vacuum): from 36 s (44 atoms, 9 k-points, 5 steps) to 1.8 min (110 atoms, 4 k-points, 9 steps) on 16 vCPUs (Intel Xeon), summing to 6.6 min.", "r²SCAN single point, 10 runs (cell with vacuum): from 21 s (66 atoms, 4 k-points) to 2.6 min (110 atoms, 9 k-points) on 16 vCPUs, summing to 12 min.", "r²SCAN single point, 2 runs: 18 s (22 atoms, 54 k-points) and 49 s (44 atoms, 4 k-points, cell with vacuum) on 4 vCPUs (Intel Xeon).", "r²SCAN single point with band energies, 3 runs (9 k-points, cell with vacuum): from 94 s (66 atoms, bands at 20 k-points) to 4.2 min (110 atoms, bands at 14 k-points) on 16 vCPUs (Intel Xeon), summing to 8.3 min.", "r²SCAN single point with band energies (22 atoms, 3×3×3 k-mesh, bands at 1 k-point): 11 s on 4 vCPUs (Intel Xeon).", "HSE06 single point with band energies (22 atoms, 3×3×3 k-mesh, bands at 6 k-points): 47 s on 16 vCPUs (Intel Xeon).", "HSE06 single point, 3 runs (4 k-points, cell with vacuum): from 62 s (44 atoms) to 3.3 min (66 atoms) on 16 vCPUs (Intel Xeon), summing to 6.6 min.", "Together these used 12 vCPU-hours.", "These runs were for 4 cuts of its faces together."]}}